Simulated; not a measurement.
{"formula": "Ca4BiPO", "space_group": "I4mm", "property": "surface energy and band edges", "of": {"face": "(1 1 2)", "terminations": ["half a plane of Ca, with Ca at 0.57 Å beneath it as cut", "half a plane of Ca, with Ca at 0.31 Å beneath it as cut"]}, "method": {"name": "r²SCAN on a slab", "program": "dft"}, "notes": ["The cut leaves half of one plane on each side, and a face that ends in a whole plane can have very different values.", "The cut breaks 8.8 Ca–Bi (3.20 to 3.34 Å), 8.8 Ca–P (2.89 to 3.28 Å) and 3.5 Ca–O (2.30 Å) bonds per nm², for the two new faces together.", "The slab's two sides differ, so its energy and stress are their means, and any pair of numbers is in the order of the terminations.", "The slab is bare and stoichiometric. A learned potential (PET-OMat) chose its cut.", "The values leave out spin–orbit coupling.", "The remaining notes are on the crystal's structure and ground state.", "Without spin–orbit coupling, the gap in r²SCAN of a compound of Pb, Bi or Po can be far wider than the real one, as it is in PbTe and Bi₂Te₃.", "With spin–orbit coupling a gap in r²SCAN is usually too narrow, so it needn't be nearer the real one than the gap without."], "caution": "Some of these results are doubtful; see the notes after them.", "values": {"mean_surface_energy_J_per_m2": null, "ionisation_energy_eV": null, "electron_affinity_eV": null}, "structure": {"cell": {"a": 4.585, "c": 16.238}, "sites": [["Ca", "2a", 0, 0, 0], ["Ca", "2a", 0, 0, 0.3528], ["Ca", "4b", 0, 0.5, 0.1549], ["Bi", "2a", 0, 0, 0.8031], ["P", "2a", 0, 0, 0.5308], ["O", "2a", 0, 0, 0.1409]], "relaxed_in": "r²SCAN", "starting_structure": "a calculated one from the Open Quantum Materials Database", "slab": {"atoms": 42, "thickness_A": 18.1, "surface_cell": {"a": 6.48, "b": 8.74, "gamma": 90.0}}}, "ground_state": {"method": "r²SCAN", "program": "dft", "energy_above_hull_meV_per_atom": 7, "magnetic_order": "none"}, "notes_on_the_results": {"notes": ["As cut, the slab has an electric field inside, from a polar cut or from charge that passes between its sides, and it wasn't relaxed. Another termination of this face needn't have one. Such a field tilts a slab's levels, and makes its energy depend on its thickness. So its figures are unreliable, and none is given as a value."], "on_the_method": {"known_error": "None applies, since it gives no value."}}, "run_times": {"this_property": ["The learned potential PET-OMat, first guess at the structure, which DFT may not use (7 atoms): 7 s on 4 vCPUs (AMD EPYC).", "The learned potential PET-OMat, screening and relaxations of candidate slabs, 6 runs (at most 128 atoms): from 41 s (1 face) to 3.0 min (13 faces) on 16 vCPUs, summing to 7.0 min.", "r²SCAN single point, 15 runs: from 11 s (7 atoms, 75 k-points) to 4.2 min (7 atoms, 1,386 k-points) on 4 vCPUs (Intel Xeon), summing to 19 min.", "r²SCAN single point, 26 runs: from 17 s (42 atoms, 12 k-points, cell with vacuum) to 8.9 min (84 atoms, 30 k-points, cell with vacuum) on 16 vCPUs, summing to 56 min.", "r²SCAN relaxation in a fixed cell, 7 runs (cell with vacuum): from 27 s (28 atoms, 6 k-points, 5 steps) to 3.3 min (56 atoms, 24 k-points, 6 steps) on 16 vCPUs, summing to 8.1 min.", "r²SCAN single point with band energies, 2 runs (12 k-points, cell with vacuum): 39 s (42 atoms, bands at 20 k-points) and 6.7 min (84 atoms, bands at 14 k-points) on 16 vCPUs.", "r²SCAN single point with band energies, 2 runs (7 atoms, bands at 1 k-point): 8 s (75 k-points) and 18 s (147 k-points) on 4 vCPUs (Intel Xeon).", "HSE06 single point with band energies (7 atoms, 147 k-points, bands at 2 k-points): 16 s on 16 vCPUs (Intel Xeon).", "HSE06 single point, 3 runs (cell with vacuum): from 18 s (28 atoms, 4 k-points) to 3.8 min (56 atoms, 4 k-points) on 16 vCPUs, summing to 7.5 min.", "Together these used 24 vCPU-hours.", "These runs were for 10 cuts of its faces together."]}}